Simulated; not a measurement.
{"material": "amorphous In₆₀Ge₂₆Sn₁₄ oxide", "nominal_atomic_percent": {"Ge": 9.63, "In": 22.22, "O": 62.96, "Sn": 5.19}, "how_its_cells_were_made": "The learned potential PET-MAD-S 1.6 cooled 6 melts of about 99 atoms (starting temperature 3300 to 3800 K) at 73 to 83 K/ps, with its pressure corrected to DFT's, to 45% of their starting temperature, and then to 300 K in a few ps. VASP, in r²SCAN+rVV10 without spin, then relaxed each glass's atoms and volume at 0 K. Springs kept the hot anions from pairing. So fast a quench leaves more disorder than a real glass has, and the composition may really crystallise or unmix.", "cell": "Number 4 of 6. One cell's values scatter about the glass's.", "atoms_in_the_cell": {"Ge": 9, "In": 22, "O": 63, "Sn": 6}, "structure": {"method": "A learned potential's quench, last relaxed in r²SCAN+rVV10 by our DFT code.", "cubic_cell_side_angstrom": 10.957, "positions_angstrom": {"Ge": [[5.45, 10.42, 0.28], [8.62, 0.24, 9.04], [10.25, 7.61, 2.29], [3.5, 0.87, 9.09], [8.21, 1.65, 5.41], [6.29, 5.52, 2.56], [0.1, 2.12, 4.4], [6.57, 4.96, 10.48], [1.11, 9.06, 4.52]], "In": [[3.65, 4.01, 10.32], [3.44, 6.44, 3.88], [6.49, 8.62, 8.51], [5.24, 5.65, 7.75], [5.81, 0.26, 6.65], [0.32, 10.71, 10.1], [3.4, 0.33, 4.01], [9.11, 8.37, 10.46], [0.91, 0.02, 6.94], [8.95, 9.82, 4.41], [5.01, 7.39, 0.43], [10.39, 8.13, 7.41], [8.32, 3.45, 7.89], [3.26, 3.32, 3.11], [5.97, 8.98, 3.63], [0.34, 5.55, 4.96], [1.44, 5.49, 1.32], [3.46, 8.45, 6.53], [2.97, 3.06, 6.52], [9.15, 4.37, 2.58], [7.59, 1.14, 2.2], [5.94, 3.6, 5.16]], "O": [[10.6, 9.01, 3.31], [4.56, 9.52, 1.6], [7.39, 4.91, 1.33], [10.14, 10.79, 8.18], [9.13, 10.49, 10.6], [0.36, 6.5, 8.36], [4.1, 1.39, 7.53], [3.65, 1.39, 2.23], [4.5, 7.85, 4.79], [5.5, 4.1, 9.23], [2.0, 5.0, 3.51], [8.88, 2.56, 1.48], [0.3, 1.77, 10.93], [10.18, 6.16, 3.24], [0.8, 7.54, 1.39], [8.14, 4.42, 9.86], [7.34, 2.38, 3.97], [3.24, 6.95, 1.85], [2.23, 9.57, 3.2], [2.61, 3.51, 8.52], [6.39, 8.99, 10.67], [4.4, 4.63, 6.14], [6.25, 6.6, 9.75], [1.59, 7.4, 4.9], [8.54, 1.93, 9.42], [6.74, 2.16, 6.53], [10.5, 4.62, 0.9], [1.16, 1.77, 5.79], [1.29, 1.86, 3.11], [7.85, 10.92, 5.79], [7.24, 4.76, 6.64], [3.36, 1.91, 10.49], [9.38, 2.51, 6.37], [7.44, 5.28, 3.96], [4.41, 10.55, 9.84], [5.96, 7.21, 2.34], [9.68, 1.01, 4.21], [3.2, 8.24, 10.53], [5.06, 5.15, 0.61], [1.84, 0.41, 8.75], [9.72, 6.58, 6.07], [2.29, 10.15, 5.52], [4.94, 4.68, 3.38], [10.41, 3.74, 4.15], [8.61, 8.18, 8.5], [5.21, 10.64, 4.66], [10.72, 9.52, 5.72], [1.35, 4.53, 6.42], [4.93, 9.52, 7.45], [6.37, 7.21, 6.94], [3.95, 2.33, 4.81], [2.03, 5.58, 10.15], [7.7, 8.13, 4.6], [3.48, 6.87, 7.98], [10.39, 3.66, 8.84], [8.83, 7.66, 1.33], [2.48, 3.66, 1.16], [1.72, 10.57, 0.72], [7.09, 10.69, 8.43], [1.56, 8.8, 7.62], [6.26, 0.92, 0.67], [7.59, 10.17, 2.84], [0.24, 8.61, 9.94]], "Sn": [[2.5, 8.84, 1.37], [1.02, 4.67, 8.39], [1.92, 7.53, 9.2], [1.98, 1.6, 1.09], [9.73, 3.13, 10.69], [7.77, 6.49, 5.69]]}}, "density": {"method": "The volume that VASP's r²SCAN+rVV10 gave after the learned potential's quench.", "known_error": "It was 4% from the measured density (root mean square) in 45 oxide glasses and dense films.", "g_per_cm3": 6.18}, "thermal_conductivity": {"method": "Calculated by the harmonic theory of Allen and Feldman, in r²SCAN+rVV10 without spin, by our plane-wave PAW DFT code. That relaxed the cell's atoms again at its volume, to 0.003 eV/Å, and found its force constants by perturbation theory, at 500 eV and Γ. They were interpolated to 4×4×4 wavevectors, with the long-ranged forces of the Born charges. A mode's diffusivity sums its couplings to the others by the heat flux, and we gave that sum's delta function a Gaussian's standard deviation of 1 meV, which is four spacings of the lower half of the modes. The modes have Bose–Einstein statistics, and the structure is frozen at every temperature. Anharmonicity, the long free paths of sound waves, any electrons' heat and a film's interfaces are left out.", "known_error": "It usually reads low, and it failed its check on films. For about 55 bulk oxide glasses at room temperature, it gave a median 0.8 of the measured value, and 0.65 to 1.1 for eight in ten. About a quarter of those were measured as diffusivities, which we multiplied by our own heat capacities. For 19 oxide and nitride films the median was 0.8 too, but that range was 0.5 to 1.6, and it predicted the changes between one laboratory's films no better than assuming none. In–Zn and In–Ga–Zn oxides read 0.45 to 0.75, and no oxide of Hf or Zr could be checked. Other temperatures are nearly unchecked, and the cold values can be much lower still, as Si₃N₄'s was at 100 K.", "at_300_k_w_per_m_k": 0.743, "along_x_y_and_z_at_300_k_w_per_m_k": [0.706, 0.749, 0.773], "by_temperature_w_per_m_k": {"100 K": 0.427, "150 K": 0.555, "200 K": 0.642, "250 K": 0.701, "300 K": 0.743, "400 K": 0.793, "500 K": 0.821, "600 K": 0.838}}, "dielectric_response": {"method": "Perturbation theory in r²SCAN+rVV10 by our DFT code, on a shifted 2×2×2 mesh, with the ions' part from the harmonic modes at Γ. One soft mode can dominate that part in a cell.", "known_error": "These weren't themselves checked against measurements. In 356 oxide cells both constants were a median 2% above those of a method in VASP, whose static constant erred by about 25% against measured oxides. That one was 1.6 to 1.8 times too high for five of nine films with much La or Zr, and only 0.4 to 0.6 of the four highest measured constants, those of Nb₂O₅, SrTa₂O₆, LaLuO₃ and a bismuth borate.", "electronic_dielectric_constant": 3.99, "static_dielectric_constant": 13.4, "mean_born_charges_e": {"Ge": 3.46, "In": 3.3, "O": -2.03, "Sn": 4.03}}, "run_times": ["r²SCAN+rVV10 relaxation, perturbation theory with a field and Allen–Feldman sums in our DFT code (100 atoms): 677 s on 16 vCPUs (AMD EPYC)."]}